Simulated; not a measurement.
{"formula": "SrBi5", "space_group": "Cmmm", "property": "Bader charges", "method": {"name": "r²SCAN+rVV10, with Bader's analysis of the density", "program": "our DFT code", "known_error": "In our tests on over 100 crystals, our DFT code's and VASP's mean charges of an element differed by 0.01 e in the median, and by about 0.3 e at most, in perchlorates, where our DFT code's match a calculation with all the electrons."}, "notes": ["Sites are numbered by element in the order of the structure's list, and are given only where an element's atoms differ by 0.05 e or more.", "A Bader charge is not an oxidation state: in a salt it's usually smaller, and in an alloy it also counts how the atoms share the space.", "Our own script averages the atoms' charges, and gives any maximum of the density on a bond between two like atoms of a non-metal or metalloid to those atoms.", "Electrons between the atoms, as in an electride, count as an atom's unless the density has a maximum there.", "The values leave out spin–orbit coupling."], "structure": {"cell": {"a": 5.173, "b": 16.567, "c": 4.452}, "sites": [["Sr", "2a", 0, 0, 0], ["Bi", "2c", 0.5, 0, 0.5], ["Bi", "4i", 0, 0.3485, 0], ["Bi", "4j", 0, 0.1858, 0.5]], "relaxed_in": "r²SCAN+rVV10", "starting_structure": "a calculated one from the Alexandria database"}, "values": {"mean_charges_e": {"Sr": 1.33, "Bi": -0.27}, "charges_of_unlike_sites_e": {"Bi1": -0.7, "Bi2": -0.24, "Bi3": -0.07}, "mean_basin_volumes_Å3": {"Sr": 20.3, "Bi": 34.1}}, "ground_state": {"method": "r²SCAN+rVV10", "program": "our DFT code", "energy_above_hull_meV_per_atom": 99, "magnetic_order": "none"}, "run_times": {"this_property": ["Our DFT code, r²SCAN+rVV10 single point with Bader charges (6 atoms, 448 k-points): 27 s on 4 vCPUs (AMD EPYC)."]}}